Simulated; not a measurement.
{"material": "amorphous SiO₂/largely crystalline HfO₂ with an oxide layer of 75% Ba and 25% Y", "family": "dipole layers between amorphous silica and largely crystalline hafnia", "design": {"dopant": "Ba", "codopant": "Y", "share": 25}, "added_cations_1e14_per_cm2": {"Ba": 5.44, "Y": 1.81}, "method": "Learned potentials made this structure. NEP89 quenched the two films, and PET-MAD relaxed them, and then, with every mass set to 25 u, melted the middle of the stack at 5000 K, held it at 3200 K for 4.5 ps, cooled it to 1400 K in 9 ps and then to 100 K, and relaxed it. r²SCAN at 500 eV (PAW, Γ point, dipole correction) then relaxed it for up to 12 steps, towards 0.12 eV/Å. Atoms tagged 0 stayed where the potentials put them, and those tagged 2 moved as one body. The undoped stacks' and crystalline oxides' values were calculated beforehand in the DFT code, with the same PAW files. A threshold shift is the vacuum step of a blank, which is the same stack with a layer of HfO₂, less this stack's.", "check_against_measurements": "This method missed its check: for six elements, differences between mean shifts were 0.32 V off, where 0.25 was allowed and predicting no change gives 0.44. That supports a large change's direction, and not its size. The other quantities are unchecked. No measured shift was compared for Ba. Measured with Y alone, in other stacks: −0.14 V for 0.1 nm of its oxide, and −0.22 V for 0.7 nm (Zheng et al., IEEE Transactions on Electron Devices, 2022).", "limits": "There is no silicon channel, gate metal or fixed charge, and the layer was put at the interface by hand. The potentials have no explicit long-range electrostatics. PET-MAD's energies favour large dipoles more than r²SCAN's do, so it probably exaggerates differences between layers. The slab's free faces can set its gap. The melt's height is fixed by an assumed volume for each oxide, which the added thickness mostly repeats.", "note": "This is one small glass. Its step scatters from glass to glass by 0.6 to 1.2 V, depending on the layer, so only the mean of many is a prediction. A state's shares are as the DFT code divides it among the atoms, and another division would give other shares.", "zero_of_the_shifts": "The blank only adds HfO₂ to HfO₂, which should shift nothing, yet its vacuum step lies 0.26 ± 0.05 V from that of the stack with no layer, for an unknown cause. So the zero of these shifts is unsure by about that much, and those from the blank were mostly more negative than the measured ones.", "threshold_shift_of_all_cells_V": {"mean": -1.22, "standard_error": 0.086, "cells": 128, "mean_from_the_stack_with_no_layer": -0.955}, "r2SCAN": {"vacuum_step_hafnia_less_silica_eV": -0.643, "slab_gap_eV": 3.645, "highest_filled_state_shares": {"Si": 0.01, "O": 0.94, "Hf": 0.01, "Y": 0.02, "Ba": 0.03}, "lowest_empty_state_shares": {"Si": 0.08, "O": 0.58, "Hf": 0.01, "Y": 0.03, "Ba": 0.3}, "threshold_shift_V": -1.439, "largest_force_left_eV_per_angstrom": 0.053, "dopants": {"Ba": {"effective_coordination_number": 5.19, "oxygen_bond_angstrom": 2.68, "share_of_its_oxygens_on_Si": 0.67, "share_of_its_oxygens_on_Hf": 0.42}, "Y": {"effective_coordination_number": 4.59, "oxygen_bond_angstrom": 2.198, "share_of_its_oxygens_on_Si": 0.67, "share_of_its_oxygens_on_Hf": 0.44}}, "Si_O_Si_bridges": 41, "oxygens_on_one_Si": 14, "O_O_bonds": 0}, "structure_from_the_learned_potentials": {"cell_angstrom": [10.5, 10.5, 30.0], "elements": "Si Si Si O O Si O Si O O O O O Si O Si O Si O O O Si O O Si O O O O O Si Si Si O Si Si O Si O O O O Si O Si O O O O O Si Si O O O Si Si O O O Si O O Si O O O O O O O O Hf O O O Hf O O O O O O O O O O O Hf Hf O O O O Hf O Hf Hf Hf Hf Hf O O O O Hf O Hf O Hf Hf O O O O Hf O O Hf O Hf Hf Hf O O Hf Hf O Hf Hf O O O O Hf O O O O O O O O O Y O Ba Ba O O O Ba O Ba O O Ba Y Ba O O", "tags": "10000010011110101010001000001111110011000001101000111111111011110110100012221221221222211111122111212121121212221121112221122111221221211122122111111111111111111", "positions_angstrom": [[3.317, 5.049, 11.559], [4.351, 6.326, 9.062], [2.448, 8.462, 8.213], [2.838, 4.144, 6.373], [7.627, 9.33, 5.515], [5.653, 1.527, 7.963], [5.211, 0.68, 9.256], [7.677, 0.293, 6.21], [6.146, 0.677, 6.643], [1.62, 2.581, 12.352], [5.869, 10.392, 13.116], [4.087, 6.212, 10.675], [2.85, 5.744, 12.908], [7.079, 5.138, 6.316], [7.699, 9.778, 11.393], [1.261, 4.443, 6.623], [2.193, 4.563, 10.486], [0.442, 7.311, 6.564], [3.746, 1.245, 12.906], [1.574, 8.473, 6.83], [0.241, 3.421, 5.822], [9.214, 2.897, 6.138], [1.848, 3.047, 16.087], [8.537, 1.519, 5.479], [8.112, 7.9, 6.146], [5.745, 7.101, 8.904], [7.882, 7.853, 7.766], [10.353, 6.924, 8.015], [10.281, 3.774, 10.871], [10.277, 10.046, 11.904], [10.488, 7.551, 9.459], [9.119, 10.054, 10.694], [3.076, 2.889, 17.098], [0.252, 6.229, 10.384], [7.291, 6.694, 8.756], [4.309, 4.074, 7.052], [3.488, 9.233, 13.754], [7.215, 9.507, 12.941], [3.362, 9.729, 8.561], [4.557, 2.524, 7.364], [8.149, 4.062, 5.754], [8.451, 0.153, 7.628], [8.473, 1.536, 8.496], [9.532, 8.764, 9.842], [3.843, 0.121, 9.856], [7.405, 5.312, 7.907], [1.463, 8.324, 9.526], [3.285, 7.091, 8.127], [7.002, 2.208, 8.566], [9.685, 7.836, 5.711], [4.298, 10.216, 12.803], [0.104, 3.157, 12.394], [8.034, 6.534, 10.139], [4.048, 3.589, 11.795], [10.303, 4.084, 13.67], [9.645, 6.529, 16.018], [9.878, 0.391, 13.265], [9.092, 0.974, 9.908], [9.867, 5.082, 16.894], [4.376, 4.826, 8.486], [3.1, 2.245, 11.812], [4.039, 4.198, 17.027], [9.61, 1.883, 12.7], [0.732, 4.701, 9.867], [0.984, 4.418, 8.243], [2.989, 1.42, 10.383], [4.016, 9.712, 11.214], [9.368, 2.627, 7.736], [7.046, 8.005, 13.358], [7.318, 6.586, 5.581], [1.026, 5.926, 5.985], [5.529, 4.662, 6.126], [1.357, 9.892, 20.338], [3.856, 6.402, 22.698], [6.343, 1.156, 24.458], [3.856, 9.901, 22.7], [6.703, 2.935, 20.389], [6.385, 6.402, 22.501], [1.138, 6.398, 22.522], [5.279, 4.677, 20.828], [6.342, 4.653, 24.455], [3.543, 1.148, 24.518], [5.258, 1.086, 20.88], [8.783, 8.15, 24.521], [1.097, 4.648, 24.478], [6.343, 8.158, 24.451], [9.112, 2.895, 22.706], [8.109, 9.927, 18.706], [6.668, 9.899, 20.344], [3.945, 8.11, 18.978], [5.258, 8.146, 20.765], [10.495, 4.604, 20.841], [5.324, 6.365, 18.823], [6.385, 9.909, 22.497], [2.394, 6.399, 24.101], [0.085, 9.95, 18.72], [1.461, 6.378, 20.414], [9.27, 4.734, 19.12], [10.23, 1.147, 23.001], [9.253, 1.23, 19.04], [7.636, 9.9, 24.086], [3.863, 8.021, 16.962], [1.139, 9.9, 22.52], [5.313, 9.968, 18.838], [2.787, 9.926, 18.789], [2.394, 2.898, 24.101], [7.81, 4.676, 20.605], [10.227, 4.647, 23.004], [7.794, 8.179, 20.58], [7.635, 6.4, 24.088], [2.394, 9.899, 24.102], [9.112, 9.898, 22.704], [10.486, 8.26, 20.838], [2.498, 8.145, 20.512], [6.387, 2.898, 22.498], [1.327, 2.909, 20.398], [2.697, 2.887, 18.714], [9.286, 7.874, 16.981], [7.635, 2.896, 24.087], [3.543, 8.149, 24.517], [4.974, 4.652, 22.982], [4.061, 4.702, 19.173], [6.658, 6.433, 20.366], [1.14, 2.893, 22.519], [3.858, 2.9, 22.702], [9.263, 8.141, 19.137], [4.007, 1.06, 19.265], [0.034, 2.972, 18.82], [4.973, 8.153, 22.98], [4.975, 1.151, 22.981], [9.24, 1.491, 16.825], [1.098, 8.15, 24.478], [8.781, 4.646, 24.519], [8.355, 6.219, 15.117], [10.228, 8.149, 23.003], [8.026, 6.418, 18.792], [2.556, 4.576, 20.608], [10.471, 1.172, 20.774], [1.099, 1.151, 24.478], [8.785, 1.146, 24.52], [8.0, 2.987, 18.717], [9.113, 6.399, 22.709], [3.542, 4.651, 24.516], [7.017, 9.964, 16.051], [9.052, 9.933, 16.126], [0.296, 0.197, 14.551], [6.41, 1.709, 16.664], [6.407, 7.587, 16.281], [7.78, 1.177, 20.505], [5.261, 2.809, 18.98], [2.8, 6.295, 18.805], [2.414, 9.93, 16.127], [2.502, 1.174, 20.618], [8.11, 5.867, 12.533], [0.487, 7.003, 15.225], [8.434, 10.291, 13.79], [1.805, 7.995, 12.343], [10.268, 3.215, 15.856], [2.702, 5.979, 15.645], [0.043, 6.442, 19.041], [3.83, 1.449, 17.012]]}, "structure_after_r2SCAN": {"cell_angstrom": [10.5, 10.5, 30.0], "elements": "Si Si Si O O Si O Si O O O O O Si O Si O Si O O O Si O O Si O O O O O Si Si Si O Si Si O Si O O O O Si O Si O O O O O Si Si O O O Si Si O O O Si O O Si O O O O O O O O Hf O O O Hf O O O O O O O O O O O Hf Hf O O O O Hf O Hf Hf Hf Hf Hf O O O O Hf O Hf O Hf Hf O O O O Hf O O Hf O Hf Hf Hf O O Hf Hf O Hf Hf O O O O Hf O O O O O O O O O Y O Ba Ba O O O Ba O Ba O O Ba Y Ba O O", "tags": "10000010011110101010001000001111110011000001101000111111111011110110100012221221221222211111122111212121121212221121112221122111221221211122122111111111111111111", "positions_angstrom": [[3.293, 5.044, 11.575], [4.351, 6.326, 9.062], [2.448, 8.462, 8.213], [2.838, 4.144, 6.373], [7.627, 9.33, 5.515], [5.653, 1.527, 7.963], [5.212, 0.684, 9.249], [7.677, 0.293, 6.21], [6.146, 0.677, 6.643], [1.544, 2.535, 12.282], [5.89, 10.493, 12.906], [4.082, 6.178, 10.666], [2.831, 5.757, 12.909], [7.079, 5.138, 6.316], [7.714, 9.838, 11.188], [1.261, 4.443, 6.623], [2.17, 4.558, 10.494], [0.442, 7.311, 6.564], [3.626, 1.159, 12.88], [1.574, 8.473, 6.83], [0.241, 3.421, 5.822], [9.214, 2.897, 6.138], [2.145, 3.346, 15.676], [8.537, 1.519, 5.479], [8.112, 7.9, 6.146], [5.745, 7.101, 8.904], [7.882, 7.853, 7.766], [10.353, 6.924, 8.015], [10.244, 3.762, 10.755], [10.338, 10.059, 11.742], [10.487, 7.549, 9.451], [9.168, 10.079, 10.564], [3.411, 3.343, 16.644], [0.257, 6.238, 10.391], [7.291, 6.694, 8.756], [4.309, 4.074, 7.052], [3.621, 9.15, 13.694], [7.224, 9.587, 12.723], [3.362, 9.729, 8.561], [4.557, 2.524, 7.364], [8.149, 4.062, 5.754], [8.451, 0.153, 7.628], [8.473, 1.536, 8.496], [9.545, 8.797, 9.706], [3.837, 0.126, 9.832], [7.405, 5.312, 7.907], [1.469, 8.307, 9.522], [3.285, 7.091, 8.127], [7.002, 2.208, 8.566], [9.685, 7.836, 5.711], [4.322, 10.18, 12.709], [0.042, 3.14, 12.264], [8.104, 6.577, 10.094], [3.984, 3.553, 11.812], [10.239, 4.106, 13.505], [9.615, 6.808, 15.609], [9.913, 0.412, 13.082], [9.184, 1.027, 9.853], [10.177, 5.51, 16.525], [4.376, 4.826, 8.486], [3.042, 2.214, 11.791], [4.286, 4.707, 16.549], [9.536, 1.882, 12.528], [0.73, 4.715, 9.846], [0.984, 4.418, 8.243], [2.973, 1.416, 10.346], [4.013, 9.685, 11.148], [9.368, 2.627, 7.736], [7.001, 8.096, 13.151], [7.318, 6.586, 5.581], [1.026, 5.926, 5.985], [5.529, 4.662, 6.126], [1.665, 10.372, 19.889], [4.194, 6.866, 22.239], [6.682, 1.62, 23.998], [4.194, 10.366, 22.241], [7.02, 3.396, 19.94], [6.724, 6.867, 22.041], [1.477, 6.862, 22.062], [5.606, 5.144, 20.364], [6.681, 5.118, 23.996], [3.882, 1.613, 24.059], [5.599, 1.573, 20.41], [9.121, 8.614, 24.062], [1.436, 5.113, 24.018], [6.681, 8.623, 23.991], [9.451, 3.36, 22.247], [8.41, 10.328, 18.268], [6.98, 10.332, 19.895], [4.226, 8.607, 18.575], [5.584, 8.595, 20.338], [10.833, 5.056, 20.374], [5.612, 6.854, 18.365], [6.723, 10.374, 22.037], [2.733, 6.864, 23.642], [0.378, 10.378, 18.275], [1.775, 6.825, 19.968], [9.566, 5.181, 18.717], [10.569, 1.611, 22.542], [9.557, 1.661, 18.62], [7.974, 10.365, 23.626], [3.935, 8.516, 16.597], [1.478, 10.365, 22.061], [5.582, 10.372, 18.437], [3.074, 10.438, 18.367], [2.733, 3.362, 23.641], [8.13, 5.125, 20.204], [10.566, 5.111, 22.544], [8.115, 8.622, 20.154], [7.974, 6.864, 23.628], [2.733, 10.364, 23.642], [9.45, 10.362, 22.245], [10.81, 8.708, 20.387], [2.804, 8.611, 20.063], [6.726, 3.363, 22.039], [1.668, 3.364, 19.931], [3.027, 3.353, 18.257], [9.507, 8.209, 16.517], [7.974, 3.361, 23.628], [3.881, 8.614, 24.058], [5.312, 5.116, 22.522], [4.384, 5.168, 18.723], [6.96, 6.886, 19.922], [1.478, 3.358, 22.06], [4.197, 3.365, 22.243], [9.572, 8.553, 18.722], [4.345, 1.527, 18.812], [0.368, 3.398, 18.311], [5.311, 8.618, 22.52], [5.314, 1.616, 22.522], [9.45, 1.86, 16.475], [1.437, 8.615, 24.019], [9.12, 5.111, 24.06], [8.187, 6.315, 15.074], [10.567, 8.614, 22.544], [8.351, 6.842, 18.401], [2.893, 5.021, 20.163], [10.806, 1.632, 20.313], [1.438, 1.615, 24.019], [9.124, 1.61, 24.06], [8.333, 3.466, 18.29], [9.451, 6.863, 22.25], [3.88, 5.115, 24.057], [7.044, 10.552, 15.757], [9.058, 10.299, 15.914], [0.362, 0.27, 14.337], [6.729, 2.455, 16.128], [6.333, 8.07, 15.741], [8.094, 1.621, 20.041], [5.596, 3.305, 18.505], [3.086, 6.729, 18.365], [2.615, 10.55, 15.759], [2.841, 1.661, 20.175], [8.44, 6.055, 12.508], [0.206, 7.14, 14.435], [8.498, 10.249, 13.574], [1.738, 7.99, 12.381], [10.546, 3.542, 15.695], [2.55, 6.518, 15.678], [0.382, 6.9, 18.574], [4.225, 1.936, 16.582]]}, "run_times": ["melt and quench of 2 cells with the learned potential PET-MAD, 64 runs (161 atoms): 1,936 to 6,638 s each on 4 vCPUs (AMD EPYC, Intel Xeon).", "r²SCAN relaxation, 128 runs (161 atoms): 107 to 960 s each on 16 vCPUs (AMD EPYC, Intel Xeon).", "HSE06 single point, 4 runs (161 atoms): 423 to 945 s each on 16 vCPUs (AMD EPYC, Intel Xeon)."]}